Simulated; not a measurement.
{"film": "densified amorphous SiO₂", "gas": "NH₃", "method": "Plane-wave PAW DFT in VASP 6.6.1, at Γ, in fixed periodic cells with one neutral molecule or atom of the gas. The learned potential PET-MAD-S 1.6, with D3, proposed the sites and paths, and chose the optimiser's steps. Any structure here was then relaxed on r²SCAN+rVV10's own forces, with a cutoff of 400 eV and VASP's standard PAW datasets for most non-metals. Those settings also gave the vibrations, and leave multiple bonds such as N₂'s about 1% too long. Energies are single points at those structures, with more accurate datasets and a cutoff of 600 eV, in r²SCAN+rVV10, rev-vdW-DF2, PBE0-D3(BJ) and r²SCAN. The last lacks long-range dispersion, and any of them may prefer another site or path than the first's. Spin is assumed to be absent. Energies have no zero-point or thermal term, unless they say so.", "cells": "The film is modelled by 5 periodic cells, with no surface, which were chosen from 12 for a low energy and a wide gap. Each was built from chosen groups, with no dangling bond, by Wooten, Winer and Weaire's bond switching on our own rough springs, at a chosen 2.7 g/cm³, so its chemistry is assumed, and a deposited film has more defects. The learned potential PET-MAD-S 1.6 then relaxed each, with or without a brief anneal, and kept whichever of 40 or more local disturbances lowered it, and r²SCAN+rVV10 relaxed it to zero stress. This case tried 5 of them, with their atoms relaxed again in VASP.", "check_against_measurements": "This case has no verdict of its own. r²SCAN+rVV10's medians, with zero-point energy, were compared with measurements by marks that were set beforehand. Plain, melt-quenched amorphous SiO₂ passes, against silica glass. For He, Ne, H₂, O₂, Ar and N₂ the barriers to diffusion are off by 0.11 eV (14%) on average, and the permeabilities, at 200 to 1,000 °C, by a factor of 5. With Kr too, the permeabilities' activation energies are off by 0.16 eV (19%). Ar's barriers are too high, and O₂'s and N₂'s too low. SiO₂ of ordinary density that was built by bond switching is too open: its permeabilities are about 30 times too high, and their activation energies just miss their mark of 25%. A looser set of four barriers to diffusion, whose real films may differ from these cells, is off by 44%, and misses its mark of 35%. He's in amorphous ZrSiO₄ is within 1%, and water's is too low by under 10% in SiO₂ and by about a quarter in porous SiCOH, but H₂'s in hydrogenated carbon is six times too high. Against membranes that probably have pores or defects, with no mark, the activation energies of He and H₂ in SiC:H are six to eight times too high, and in the most methylated SiCOH, He's is about 20% too high and CO₂'s a third of the measured one. So a deposited film may pass a gas far more easily than these cells do.", "known_errors": "These are of the barrier to permeation in r²SCAN+rVV10, with percentages of the values' mean size. A case's cells scatter by 0.42 eV (37%) on average, as a standard deviation, so a median of five is itself rough. In cells of 22 films, nearly all of light elements, eight k-points or single points in a second code (our DFT code) each moved it by under 0.01 eV (under 1%) on average. Relaxing at the final settings moved it by 0.02 eV (1%), mostly through one cell that fell by a fifth. In the learned potential, eight copies of the cell with one molecule lowered it by 0.04 eV (3%) on average, and by up to 0.12 eV, in the 20 that converged. A harder search from another seed gave the same value, to 0.03 eV, in 24 of 28 cells, a lower one in two, a higher one in one, and no path in one. ", "film_alone": {"atoms_in_a_cell": {"Si": 40, "O": 80}, "density_g_per_cm3": 2.55, "median_gap_at_Γ_eV": {"r²SCAN+rVV10": 6.13, "rev-vdW-DF2": 5.42, "PBE0-D3(BJ)": 8.2, "r²SCAN": 6.24}}, "definitions": "A cell's path is the lowest that was found on which the gas can go on without end, in any one direction, through the periodic film. A window is a narrow place between two voids, and a top is a maximum of the energy along a path. The barrier to permeation is the highest top's energy minus the free gas's, and is negative where the whole path lies below that. The barrier to diffusion is that top's energy minus the cell's lowest site's, for a gas that has come to equilibrium among the sites. The gas has to stay whole, with no new covalent bond, though it may bind to a metal's ion, and H₂O, NH₃, HF and H₂ to any cation. Nothing here includes pinholes, cracks, grain boundaries, pores wider than a cell or transport after a reaction, any of which can carry far more in a real film. The potential searched the windows, dropping any hop in which the gas reacts, and it alone shows that a path joins up. DFT converged those of its tops that could be the highest, and their rivals, and then relaxed to both sides of the highest. A ring is a loop of the film's bonds at that top. The gas is followed in straight lines from the top to the minima on both sides, and may cross the smallest ring well before or after the top, which counts only if that ring is still whole. A larger ring is also named if one was found around the gas at the top. A top's lowest vibration is taken for the one along the path, and is left out. The gas's vibrations are harmonic, with the film held. One whose force constant is negative or under 0.05 eV/Å² is listed as soft, and is raised to that wherever it's used. The film's strain energy is that of its atoms as they stand, with the gas taken away, minus the relaxed film's. Two of the film's atoms count as bonded up to 0.33 Å beyond their covalent radii's sum, but not a metal to a metal, Si or Ge, nor two cations that only share an edge. A bond is listed as broken or made only if their distance also changes by more than 0.5 Å.", "cells_with_a_value": 5, "doubts": ["Some of these results are doubtful; see the notes after them."], "median_barrier_to_permeation_eV": {"r²SCAN+rVV10": 0.93, "rev-vdW-DF2": 1.04, "PBE0-D3(BJ)": 0.95, "r²SCAN": 1.21}, "methods_with_dispersion_agree_on_that": {"on_the_sign": true, "spread_eV": 0.11, "as_a_percent_of_r²SCAN+rVV10's": 12}, "median_barrier_to_diffusion_eV": {"r²SCAN+rVV10": 1.54, "rev-vdW-DF2": 1.55, "PBE0-D3(BJ)": 1.55, "r²SCAN": 1.56}, "r²SCAN+rVV10's_medians_with_the_gas's_zero-point_energy_eV": {"permeation": 1.11, "diffusion": 1.58}, "rough_permeability": {"about": "By transition-state theory at each cell's highest top alone: (kT/h) × (q_top/q_gas) × exp(−E/kT) × L²/(3V) ÷ RT. E is the barrier to permeation with no zero-point energy, L the path's repeat and V the cell's volume. q_top is the partition function of the gas's vibrations there, less the lowest, and q_gas the free ideal gas's in a unit volume, both from the bottoms of their wells. Every method takes r²SCAN+rVV10's vibrations. For a dilute gas, the flux through a film is this times the difference in pressure, divided by the thickness. It leaves out other paths and tops, tunnelling, the film's own motion and any change in the film on heating. It's therefore uncertain by a power of ten at best, and by many where the barrier is high, the film is cold or the cells differ. At 25 °C the median cell's lowest site would be half full at about 1e5 Pa, above which the gas isn't dilute and this may not hold.", "median_log10_of_mol_per_m_s_Pa": {"25 °C": {"r²SCAN+rVV10": -34.4, "rev-vdW-DF2": -36.3, "PBE0-D3(BJ)": -34.7, "r²SCAN": -39.2}, "200 °C": {"r²SCAN+rVV10": -27.7, "rev-vdW-DF2": -28.9, "PBE0-D3(BJ)": -28.0, "r²SCAN": -30.8}, "400 °C": {"r²SCAN+rVV10": -24.3, "rev-vdW-DF2": -25.1, "PBE0-D3(BJ)": -24.5, "r²SCAN": -26.5}, "900 °C": {"r²SCAN+rVV10": -20.7, "rev-vdW-DF2": -21.2, "PBE0-D3(BJ)": -20.9, "r²SCAN": -22.0}}, "r²SCAN+rVV10's_in_each_cell": {"25 °C": [-48.3, -31.1, -34.4, -29.0, -34.4], "200 °C": [-36.6, -25.5, -27.7, -24.1, -27.7], "400 °C": [-30.6, -22.6, -24.3, -21.6, -24.3], "900 °C": [-24.4, -19.5, -20.8, -18.8, -20.7]}}, "by_cell": {"cell 1": {"search": "The potential tried 70 windows and relaxed 121 hops among 85 sites, in 75,434 force calls. The path repeats after 11.4 Å. DFT was run at 2 of its 11 tops, and at 6 of rival paths.", "highest_top": {"energy_above_the_free_gas_eV": {"r²SCAN+rVV10": 1.73, "rev-vdW-DF2": 1.76, "PBE0-D3(BJ)": 1.74, "r²SCAN": 2.02}, "r²SCAN+rVV10": {"it_is": "a converged saddle", "zero-point_energy_above_the_free_gas's_eV": 0.2, "gas's_wavenumbers_per_cm": [310, 470, 560, 770, 860, 1380, 1640, 1690, 3430, 3510, 3600], "gas's_bonds_Å": [1.007, 1.018, 1.022], "nearest_contacts_Å": "H···O 1.70, H···O 1.89, H···O 1.95, N···Si 1.98, H···O 2.17, H···Si 2.24", "gas's_Bader_charge": -0.01, "from_its_centre_to_the_untouched_film's_nearest_atom_Å": 2.05, "film's_largest_move_Å": "O 0.39", "film's_strain_energy_eV": 2.02, "film's_bonds_changed": "none", "gas's_atoms_from_its_centre_Å": "N 0.06 0.03 -0.01; H -0.05 -0.42 0.88; H -0.71 0.69 -0.09; H -0.11 -0.71 -0.68", "film's_atoms_within_4_Å_of_that_centre": "Si 1.76 0.99 -0.37; O 0.86 1.41 -1.75; O 1.69 1.29 1.28; O -1.24 -0.41 -2.17; O 0.80 -1.16 2.17; O 2.61 -0.41 -0.56; O -1.41 -2.09 1.14; O -2.59 1.05 -0.47; Si 1.22 0.41 2.53; Si -0.10 0.59 -2.77; Si -2.72 -0.17 -1.55; Si -0.19 -2.45 2.17; O -0.08 1.18 3.14; Si -2.25 -2.72 -0.13; O -3.14 -1.50 -0.73; O 0.90 -0.42 -3.54; O 2.94 2.17 -0.62; O -1.42 -3.28 -1.42; Si 3.71 -1.45 -0.02"}}, "barrier_to_diffusion_eV": {"r²SCAN+rVV10": 2.36, "rev-vdW-DF2": 2.2, "PBE0-D3(BJ)": 2.4, "r²SCAN": 2.37}, "the_step_across_that_top_in_r²SCAN+rVV10": {"gas's_move_Å": 3.4, "film's_largest_move_Å": 0.6, "smallest_ring_found_that_the_gas_passes_through": "Si₆O₆", "top_above_the_minima_on_its_two_sides,_at_the_relaxations'_settings_eV": [1.0, 1.2]}}, "cell 2": {"search": "The potential tried 71 windows and relaxed 56 hops among 65 sites, in 41,060 force calls. The path repeats after 11.6 Å. DFT was run at 1 of its 9 tops, and at 1 of rival paths.", "highest_top": {"energy_above_the_free_gas_eV": {"r²SCAN+rVV10": 0.79, "rev-vdW-DF2": 0.88, "PBE0-D3(BJ)": 0.85, "r²SCAN": 1.07}, "r²SCAN+rVV10": {"it_is": "a converged saddle", "zero-point_energy_above_the_free_gas's_eV": 0.14, "gas's_wavenumbers_per_cm": [250, 350, 400, 510, 550, 1140, 1620, 1660, 3440, 3590, 3630], "gas's_bonds_Å": [1.012, 1.012, 1.022], "nearest_contacts_Å": "H···O 1.99, H···O 2.10, H···O 2.31, H···O 2.41, N···Si 2.50, H···O 2.51", "gas's_Bader_charge": 0.03, "from_its_centre_to_the_untouched_film's_nearest_atom_Å": 1.9, "film's_largest_move_Å": "O 0.70", "film's_strain_energy_eV": 1.01, "film's_bonds_changed": "none", "gas's_atoms_from_its_centre_Å": "N 0.06 -0.01 0.02; H -0.44 -0.89 -0.01; H -0.50 0.63 0.60; H 0.08 0.35 -0.92", "film's_atoms_within_4_Å_of_that_centre": "Si 2.39 0.16 0.92; O -1.01 -1.52 -1.81; O 1.79 1.69 0.75; O 1.71 -1.21 1.56; O 0.49 2.34 -1.45; Si 0.85 2.80 0.07; O -0.97 -2.01 1.94; Si 0.46 -1.46 2.55; O 0.11 0.01 3.16; O -0.44 3.10 1.04; Si -1.70 -0.46 -2.83; O -0.61 0.69 -3.21; O 3.47 -0.19 -0.27; Si -0.50 2.24 -2.73; O -2.97 0.30 -2.15; Si -0.77 -3.11 -1.85; O -0.30 -3.73 -0.41; O -3.35 1.74 -0.01; O -1.93 2.70 -2.11"}}, "barrier_to_diffusion_eV": {"r²SCAN+rVV10": 1.4, "rev-vdW-DF2": 1.38, "PBE0-D3(BJ)": 1.4, "r²SCAN": 1.41}, "the_step_across_that_top_in_r²SCAN+rVV10": {"gas's_move_Å": 2.9, "film's_largest_move_Å": 0.3, "smallest_ring_found_that_the_gas_passes_through": "Si₈O₈", "top_above_the_minima_on_its_two_sides,_at_the_relaxations'_settings_eV": [0.88, 1.4]}}, "cell 3": {"search": "The potential tried 71 windows and relaxed 89 hops among 70 sites, in 59,600 force calls. The path repeats after 11.7 Å. DFT was run at 2 of its 10 tops, and at 2 of rival paths.", "highest_top": {"energy_above_the_free_gas_eV": {"r²SCAN+rVV10": 0.93, "rev-vdW-DF2": 1.04, "PBE0-D3(BJ)": 0.95, "r²SCAN": 1.21}, "r²SCAN+rVV10": {"it_is": "a converged saddle", "zero-point_energy_above_the_free_gas's_eV": 0.19, "gas's_wavenumbers_per_cm": [270, 400, 590, 770, 890, 1370, 1610, 1630, 3400, 3480, 3550], "gas's_bonds_Å": [1.017, 1.022, 1.023], "nearest_contacts_Å": "H···O 1.82, N···Si 1.86, H···O 2.11, H···O 2.23, H···O 2.32, H···O 2.36", "gas's_Bader_charge": 0.05, "from_its_centre_to_the_untouched_film's_nearest_atom_Å": 1.74, "film's_largest_move_Å": "O 0.72", "film's_strain_energy_eV": 2.5, "film's_bonds_changed": "none", "gas's_atoms_from_its_centre_Å": "N -0.04 0.03 0.05; H 0.49 0.74 -0.45; H 0.62 -0.64 0.46; H -0.56 -0.50 -0.66", "film's_atoms_within_4_Å_of_that_centre": "Si -1.19 0.81 1.29; O -1.24 -0.87 1.83; O -1.10 2.16 0.19; O 1.53 -0.08 -2.10; O 2.37 -1.05 0.22; O -0.31 1.41 2.52; O -0.56 1.58 -2.39; Si -1.64 2.24 -1.31; Si 2.84 -0.50 -1.25; O -2.81 1.02 1.47; Si 0.68 0.85 -3.17; Si -1.62 -2.40 1.70; O -2.97 1.31 -1.35; O -2.20 -2.82 0.22; O 1.64 3.39 0.73; Si 3.19 -1.55 1.55; O 2.27 -1.41 2.86; O -0.29 -3.63 -1.47"}}, "barrier_to_diffusion_eV": {"r²SCAN+rVV10": 1.54, "rev-vdW-DF2": 1.55, "PBE0-D3(BJ)": 1.55, "r²SCAN": 1.56}, "the_step_across_that_top_in_r²SCAN+rVV10": {"gas's_move_Å": 4.1, "film's_largest_move_Å": 0.6, "smallest_ring_found_that_the_gas_passes_through": "Si₈O₈", "top_above_the_minima_on_its_two_sides,_at_the_relaxations'_settings_eV": [0.94, 1.23]}}, "cell 4": {"search": "The potential tried 70 windows and relaxed 74 hops among 74 sites, in 52,810 force calls. The path repeats after 11.7 Å. DFT was run at 2 of its 7 tops, and at 2 of rival paths.", "highest_top": {"energy_above_the_free_gas_eV": {"r²SCAN+rVV10": 0.68, "rev-vdW-DF2": 0.92, "PBE0-D3(BJ)": 0.71, "r²SCAN": 0.95}, "r²SCAN+rVV10": {"it_is": "a converged saddle", "zero-point_energy_above_the_free_gas's_eV": 0.13, "gas's_wavenumbers_per_cm": [220, 290, 370, 440, 610, 1080, 1640, 1650, 3480, 3600, 3640], "gas's_bonds_Å": [1.011, 1.014, 1.017], "nearest_contacts_Å": "H···O 1.93, H···O 2.23, H···O 2.25, H···O 2.37, H···O 2.40, H···O 2.42", "gas's_Bader_charge": 0.03, "from_its_centre_to_the_untouched_film's_nearest_atom_Å": 2.13, "film's_largest_move_Å": "O 0.63", "film's_strain_energy_eV": 0.63, "film's_bonds_changed": "none", "gas's_atoms_from_its_centre_Å": "N 0.00 -0.06 0.01; H 0.75 0.40 0.52; H 0.11 0.16 -0.97; H -0.87 0.32 0.36", "film's_atoms_within_4_Å_of_that_centre": "O 0.05 -0.96 2.33; O 0.70 -2.62 0.35; O -0.23 2.73 -0.57; O 1.99 -1.18 -1.64; Si 2.06 -1.93 -0.20; O -2.34 1.20 -1.07; O -0.23 1.15 -2.60; Si -0.27 -2.40 1.62; Si -1.17 2.11 -1.73; O 2.72 -0.94 0.93; O 2.26 2.06 0.53; O -2.70 -1.52 -1.12; Si 1.34 3.08 -0.38; O -1.87 -2.74 1.46; Si -3.33 -0.04 -1.49; O -0.70 -3.46 -1.71; Si -0.10 -0.68 3.92; Si -2.07 -2.68 -2.10"}}, "barrier_to_diffusion_eV": {"r²SCAN+rVV10": 1.29, "rev-vdW-DF2": 1.38, "PBE0-D3(BJ)": 1.32, "r²SCAN": 1.29}, "the_step_across_that_top_in_r²SCAN+rVV10": {"gas's_move_Å": 3.0, "film's_largest_move_Å": 1.3, "smallest_ring_found_that_the_gas_passes_through": "Si₁₁O₁₁", "top_above_the_minima_on_its_two_sides,_at_the_relaxations'_settings_eV": [0.87, 0.65]}}, "cell 5": {"search": "The potential tried 71 windows and relaxed 125 hops among 82 sites, in 71,743 force calls. The path repeats after 11.3 Å. DFT was run at 3 of its 7 tops, and at 0 of rival paths.", "highest_top": {"energy_above_the_free_gas_eV": {"r²SCAN+rVV10": 0.93, "rev-vdW-DF2": 1.04, "PBE0-D3(BJ)": 0.97, "r²SCAN": 1.22}, "r²SCAN+rVV10": {"it_is": "a converged saddle", "zero-point_energy_above_the_free_gas's_eV": 0.18, "gas's_wavenumbers_per_cm": [210, 360, 640, 800, 870, 1370, 1610, 1650, 3410, 3480, 3520], "gas's_bonds_Å": [1.019, 1.02, 1.024], "nearest_contacts_Å": "H···O 1.79, N···Si 1.84, H···O 2.14, H···O 2.21, H···O 2.31, H···Si 2.58", "gas's_Bader_charge": 0.04, "from_its_centre_to_the_untouched_film's_nearest_atom_Å": 1.52, "film's_largest_move_Å": "O 0.90", "film's_strain_energy_eV": 2.63, "film's_bonds_changed": "none", "gas's_atoms_from_its_centre_Å": "N 0.01 0.06 0.03; H 0.79 -0.26 -0.55; H -0.14 -0.67 0.73; H -0.83 0.08 -0.55", "film's_atoms_within_4_Å_of_that_centre": "Si 0.37 1.59 0.99; O -1.23 2.01 0.43; O 1.97 0.84 1.12; O 0.80 -1.76 -1.52; O -0.92 -2.60 0.22; O -0.09 1.32 2.54; Si 0.59 -2.90 -0.34; O 0.97 3.04 0.53; Si -2.77 1.70 0.69; O -3.19 0.10 0.92; O 1.40 -2.92 1.06; Si 3.48 0.40 0.91; Si 0.66 -1.76 -3.18; O -3.20 -1.59 -1.03; Si -1.84 -3.10 1.47"}}, "barrier_to_diffusion_eV": {"r²SCAN+rVV10": 1.73, "rev-vdW-DF2": 1.71, "PBE0-D3(BJ)": 1.75, "r²SCAN": 1.74}, "the_step_across_that_top_in_r²SCAN+rVV10": {"gas's_move_Å": 3.5, "film's_largest_move_Å": 0.5, "smallest_ring_found_that_the_gas_passes_through": "Si₁₀O₁₀", "top_above_the_minima_on_its_two_sides,_at_the_relaxations'_settings_eV": [1.25, 0.67]}}}, "notes_on_the_results": {"doubts": ["The search in cell 1 stopped at its limit, so a lower path is more likely to have been missed there.", "In cell 3, r²SCAN+rVV10 confirmed no saddle at 1 of the path's tops, and slid well aside and below the proposal there, so the value may be too low.", "The search in cell 3 stopped at its limit, so a lower path is more likely to have been missed there.", "The search in cell 4 stopped at its limit, so a lower path is more likely to have been missed there.", "In cell 5, r²SCAN+rVV10 confirmed no saddle at 1 of the path's tops, and slid well aside and below the proposal there, so the value may be too low.", "The search in cell 5 stopped at its limit, so a lower path is more likely to have been missed there."]}, "run_times": ["r²SCAN+rVV10 relaxation and vibrations of the free gas, in VASP (4 atoms): 650 s on 16 vCPUs (Intel Xeon).", "single points in r²SCAN+rVV10, then rev-vdW-DF2, then r²SCAN, then PBE0-D3(BJ), in VASP, 16 runs (4 to 124 atoms): 165 to 1,918 s each on 16 vCPUs (AMD EPYC, Intel Xeon).", "r²SCAN+rVV10 relaxation of the film alone, in VASP, 13 runs (120 atoms): 204 to 754 s each on 16 vCPUs (AMD EPYC, Intel Xeon).", "the search for sites and paths with the learned potential PET-MAD-S 1.6, 5 runs (124 atoms): 6,597 to 11,221 s each on 16 vCPUs (AMD EPYC).", "r²SCAN+rVV10 relaxation of the gas at a site, in VASP, 17 runs (124 atoms): 158 to 448 s each on 16 vCPUs (AMD EPYC, Intel Xeon).", "r²SCAN+rVV10 search for the saddle at a top, in VASP, 21 runs (124 atoms): 320 to 2,867 s each on 16 vCPUs (AMD EPYC, Intel Xeon).", "r²SCAN+rVV10 relaxations from both sides of the highest top, in VASP, 5 runs (124 atoms): 1,220 to 3,073 s each on 16 vCPUs (AMD EPYC, Intel Xeon).", "single points in r²SCAN+rVV10, in VASP, 10 runs (120 atoms): 205 to 356 s each on 16 vCPUs (AMD EPYC, Intel Xeon).", "r²SCAN+rVV10 vibrations of the gas in the held film, in VASP, 10 runs (124 atoms): 1,121 to 2,352 s each on 16 vCPUs (AMD EPYC, Intel Xeon)."]}